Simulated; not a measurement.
{"material": "amorphous Si oxynitride with 73% N", "nominal_atomic_percent": {"N": 43.39, "O": 16.05, "Si": 40.56}, "how_its_cells_were_made": "The learned potential PET-MAD-S 1.6 cooled 6 melts of about 101 atoms (starting temperature 3900 to 4400 K) at 86 to 97 K/ps, with its pressure corrected to DFT's, to 45% of their starting temperature, and then to 300 K in a few ps. VASP, in r²SCAN+rVV10 without spin, then relaxed each glass's atoms and volume at 0 K. Springs kept the hot anions from pairing. So fast a quench leaves more disorder than a real glass has, and the composition may really crystallise or unmix.", "cell": "Number 5 of 6. One cell's values scatter about the glass's.", "atoms_in_the_cell": {"N": 42, "O": 17, "Si": 40}, "structure": {"method": "A learned potential's quench, last relaxed in r²SCAN+rVV10 by our DFT code.", "cubic_cell_side_angstrom": 10.547, "positions_angstrom": {"N": [[2.76, 5.07, 3.28], [4.1, 2.59, 7.46], [0.39, 10.14, 5.43], [10.53, 0.9, 2.6], [5.58, 5.22, 7.8], [1.34, 3.49, 0.99], [5.9, 10.34, 6.62], [5.42, 5.95, 3.8], [10.51, 7.34, 9.77], [8.0, 7.03, 3.41], [9.15, 2.88, 1.4], [7.11, 2.3, 6.13], [2.97, 5.41, 7.83], [0.6, 3.37, 3.62], [8.21, 9.47, 5.42], [9.65, 9.2, 3.32], [3.99, 2.46, 10.3], [4.58, 5.0, 1.26], [3.13, 0.07, 6.57], [7.38, 6.42, 9.06], [7.26, 4.77, 2.23], [3.17, 2.39, 2.32], [1.85, 2.05, 5.73], [1.59, 7.36, 7.32], [4.7, 1.64, 4.71], [7.86, 5.01, 5.13], [2.12, 9.7, 3.3], [4.65, 8.05, 7.75], [0.67, 9.3, 0.91], [9.8, 3.1, 6.12], [7.14, 7.4, 6.59], [10.46, 2.9, 9.25], [6.36, 4.17, 10.4], [9.82, 7.29, 5.31], [3.94, 7.65, 2.82], [5.9, 2.42, 2.0], [1.41, 4.89, 5.69], [8.69, 7.66, 0.75], [8.39, 2.71, 3.71], [8.0, 3.8, 8.13], [9.41, 4.97, 10.13], [3.52, 6.84, 5.5]], "O": [[9.94, 8.81, 7.6], [4.01, 4.24, 5.61], [0.7, 0.7, 7.9], [9.81, 0.6, 10.27], [3.38, 9.15, 0.75], [1.83, 9.2, 9.06], [0.13, 6.99, 2.33], [4.36, 0.14, 8.88], [5.65, 8.59, 4.77], [7.21, 9.32, 2.4], [6.98, 0.53, 4.03], [1.79, 0.81, 0.31], [6.25, 7.05, 1.14], [8.64, 1.11, 8.09], [6.26, 1.92, 8.83], [10.38, 5.35, 7.74], [4.54, 10.52, 2.53]], "Si": [[0.71, 3.34, 5.37], [0.61, 10.11, 3.67], [8.9, 6.6, 9.94], [6.2, 1.08, 5.37], [10.07, 1.31, 8.8], [8.32, 6.55, 5.67], [6.23, 5.43, 1.02], [5.08, 3.37, 0.76], [2.57, 2.28, 0.71], [4.64, 1.75, 8.86], [4.61, 1.55, 2.95], [1.33, 5.64, 7.2], [2.08, 9.64, 0.02], [6.84, 4.75, 8.9], [8.04, 9.85, 3.74], [1.44, 0.51, 6.44], [9.79, 8.98, 5.97], [7.56, 3.09, 2.23], [4.43, 9.87, 7.44], [7.48, 2.2, 7.78], [3.44, 9.27, 2.45], [3.29, 7.06, 7.2], [9.69, 7.49, 3.56], [6.71, 8.97, 5.97], [8.34, 3.28, 5.34], [0.15, 0.34, 1.03], [4.19, 4.32, 7.25], [7.05, 5.57, 3.69], [4.09, 5.91, 2.58], [2.9, 5.28, 4.97], [10.23, 3.63, 0.3], [1.97, 3.67, 2.65], [3.52, 1.75, 5.99], [9.89, 2.46, 2.91], [9.6, 4.18, 8.54], [0.65, 8.18, 8.46], [6.11, 6.88, 7.87], [10.38, 7.85, 0.9], [4.67, 7.4, 4.36], [7.47, 7.82, 1.89]]}}, "density": {"method": "The volume that VASP's r²SCAN+rVV10 gave after the learned potential's quench.", "known_error": "It was 4% from the measured density (root mean square) in 45 oxide glasses and dense films.", "g_per_cm3": 2.81}, "thermal_conductivity": {"method": "Calculated by the harmonic theory of Allen and Feldman, in r²SCAN+rVV10 without spin, by our plane-wave PAW DFT code. That relaxed the cell's atoms again at its volume, to 0.003 eV/Å, and found its force constants by perturbation theory, at 500 eV and Γ. They were interpolated to 4×4×4 wavevectors, with the long-ranged forces of the Born charges. A mode's diffusivity sums its couplings to the others by the heat flux, and we gave that sum's delta function a Gaussian's standard deviation of 1.8 meV, which is four spacings of the lower half of the modes. The modes have Bose–Einstein statistics, and the structure is frozen at every temperature. Anharmonicity, the long free paths of sound waves, any electrons' heat and a film's interfaces are left out.", "known_error": "It usually reads low, and it failed its check on films. For about 55 bulk oxide glasses at room temperature, it gave a median 0.8 of the measured value, and 0.65 to 1.1 for eight in ten. About a quarter of those were measured as diffusivities, which we multiplied by our own heat capacities. For 19 oxide and nitride films the median was 0.8 too, but that range was 0.5 to 1.6, and it predicted the changes between one laboratory's films no better than assuming none. In–Zn and In–Ga–Zn oxides read 0.45 to 0.75, and no oxide of Hf or Zr could be checked. Other temperatures are nearly unchecked, and the cold values can be much lower still, as Si₃N₄'s was at 100 K.", "cautions": ["Some of these results are doubtful; see the notes after them."], "at_300_k_w_per_m_k": 1.19, "along_x_y_and_z_at_300_k_w_per_m_k": [1.27, 1.1, 1.19], "by_temperature_w_per_m_k": {"100 K": 0.435, "150 K": 0.701, "200 K": 0.909, "250 K": 1.07, "300 K": 1.19, "400 K": 1.35, "500 K": 1.46, "600 K": 1.52}, "notes_on_the_results": {"cautions": ["In this cell, halving or doubling the Gaussian changes the value at 100 K by 13%."]}}, "dielectric_response": {"method": "Perturbation theory in r²SCAN+rVV10 by our DFT code, on a shifted 2×2×2 mesh, with the ions' part from the harmonic modes at Γ. One soft mode can dominate that part in a cell.", "known_error": "These weren't themselves checked against measurements. In 356 oxide cells both constants were a median 2% above those of a method in VASP, whose static constant erred by about 25% against measured oxides. That one was 1.6 to 1.8 times too high for five of nine films with much La or Zr, and only 0.4 to 0.6 of the four highest measured constants, those of Nb₂O₅, SrTa₂O₆, LaLuO₃ and a bismuth borate.", "electronic_dielectric_constant": 3.46, "static_dielectric_constant": 8.61, "mean_born_charges_e": {"N": -2.31, "O": -1.9, "Si": 3.23}}, "run_times": ["r²SCAN+rVV10 relaxation, perturbation theory with a field and Allen–Feldman sums in our DFT code (99 atoms): 324 s on 16 vCPUs (AMD EPYC)."]}